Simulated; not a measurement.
{"what": "Decomposition of HI in the gas", "formula": "HI", "about": "The first step by which one uncharged molecule falls into two, in the gas, which competes with atomic layer deposition. Routes of several steps, chains of radicals, reactions between molecules and those on surfaces weren't searched, and any of them can be far faster. The molecule is a precursor, a co-reactant or a possible by-product of a cycle that deposits a conductor, and may never have been made. Formulas show which atoms are joined, and no multiple bonds.", "method": {"program": "The DFT code, in Gaussian basis sets, with all electrons and scalar relativity (X2C), but for the values that are marked as in plane waves.", "search": "The learned potential OrbMol-v2 searched each species' shapes, conformers and spins. It also ranked the breaking of every bond outside a ring, and the usual eliminations, in which an atom or group moves through a ring of up to six to another that then leaves. It sought the saddles of up to six with low products. DFT followed the loss of each ligand from a metal, and what the potential found likeliest of the rest. Retro-ene steps, those that break two bonds of a ring, and most within one alkyl group weren't searched.", "structures": "The lowest few forms of each low spin, and the saddles, were relaxed in PBE0-D3(BJ), which also gave the harmonic vibrations. That used x2c-TZVPPall on C and H, and the energies' basis on other atoms.", "energies": "Single points on those structures, each with a search for lower electronic states, in x2c-TZVPPall (quadruple zeta from K on) with added diffuse functions, and with no counterpoise correction. Open shells are unrestricted, and so is a singlet where that lowers it. Each species has the spin that is lowest in ωB97M-V, which is the main method, and a saddle has the molecule's. ωB97M(2) is a double hybrid, which can fail badly for a partly filled d shell.", "CCSD(T)": "On restricted Hartree–Fock orbitals, in x2c-TZVPPall, plus MP2's change on going to x2c-QZVPPall with added diffuse functions. Hf to Hg instead have cc-pwCVTZ-PP and cc-pwCVQZ-PP, with core potentials. The valence is correlated, with any shells just under it. It isn't extrapolated to a complete basis.", "plane_waves": "Four functionals that are used on metals' surfaces are shown for comparison, and enter no rate. They are PAW single points on the same structures and spins, with 10 Å or more between periodic images, and cutoffs centred on 510 or 570 eV. RPBE has no dispersion, and optB88-vdW is close kin to rev-vdW-DF2, so their agreement shows little.", "thermal_terms": "An ideal gas of rigid rotors with unscaled harmonic vibrations, in one conformer. The entropy of modes under about 100 cm⁻¹ is damped by Grimme's formula. All the methods share these terms, and the spin–orbit shift.", "charges_and_bond_orders": "Intrinsic charges come from the DFT code's own form of intrinsic atomic orbitals, and bond orders are Wiberg–Mayer indices in similar orbitals.", "rates": "A channel with a saddle has transition-state theory's rate, with no tunnelling. One without is a rough ceiling, as no path was calculated: the equilibrium constant, times the rate at which its products would rejoin at every collision of hard spheres 5 Å across. That ceiling and kT/h cap every channel. A barrier to rejoining, a change of spin or the need to line up can make the real rate lower by powers of ten. Each is then slowed to 100 Pa of N2 by Lindemann and Hinshelwood's formula, with strong collisions and harmonic states. They're forward rates alone, and an error of 10 kJ/mol changes one 8-fold at 300 °C. The shared entropies' error can be tenfold too, and isn't in the spread."}, "check_against_measurements": "On 36 measured main-group bond enthalpies (nearly all to H, halogens or alkyls, and none of them to Ga or In), ωB97M-V is off by a mean of 10 kJ/mol (3.1%), and passes the marks that were set beforehand. Those had too few cases like this molecule's fastest channel to check it. Against 5 measured rates of silanes' and aluminium alkyls' eliminations at high pressure, the rates were off by a mean factor of 18.1 in ωB97M-V, 19.8 in PBE0-D3(BJ) and 86.0 in r²SCAN-D4. As free-energy barriers, in ωB97M-V, 8 differences between them of over 0.2 eV (0.68 on average) were 29% off, and 100% had the right sign. So ωB97M-V missed our pass mark (tenfold, with differences under 50% off and 85% right in sign). No transition metal's rate was checked, nor the slowing at low pressure.", "searched": {"starts_of_the_molecule": 8, "channels_ranked_by_the_learned_potential": 1, "saddles_sought": 0, "saddles_that_it_found": 0}, "channels": [{"reaction": "HI → H + I", "how": "a covalent bond breaks", "products_less_the_molecule": {"enthalpy_at_298_K_kJ_per_mol": {"ωB97M-V": 284.9, "PBE0-D3(BJ)": 286.0, "r²SCAN-D4": 289.4, "ωB97M(2)": 292.1, "CCSD(T)": 293.5}, "agreement": "They agree on its sign, and span 9 kJ/mol, or 3% of ωB97M-V's.", "the_same_in_plane_waves": {"rev-vdW-DF2": 301.2, "r²SCAN+rVV10": 289.0, "optB88-vdW": 295.9, "RPBE": 278.6}, "spin–orbit_shift_within_those_kJ_per_mol (self-consistent two-component PBE0's)": -31.5, "PBE0-D3(BJ)_entropy_at_298_K_and_1_bar_J_per_mol_K": 89}, "ceiling_on_the_forward_rate_at_300_°C": {"log10_per_s_in_100_Pa_of_N2": {"ωB97M-V": -18.8, "PBE0-D3(BJ)": -18.9, "r²SCAN-D4": -19.2, "ωB97M(2)": -19.4, "CCSD(T)": -19.5}, "in_ωB97M-V": {"at_high_pressure": {"log10_per_s": -10.7, "Arrhenius_energy_kJ_per_mol": 286, "log10_of_the_prefactor_per_s": 15.4}, "log10_of_the_share_of_10_Pa_of_this_reactant_that_this_step_alone_would_split_at_equilibrium": -8.6}}}], "these_channels_together": {"conditions": "10 Pa of the vapour in 100 Pa of N2. In ωB97M-V at 300 °C the fastest is HI → H + I, which has only a ceiling. It's for single molecules, with no oligomer counted.", "fastest_of_them_at_300_°C": "the same in every method", "log10_of_the_ceiling_on_the_forward_rate_per_s": {"100 °C": {"ωB97M-V": -32.4, "PBE0-D3(BJ)": -32.6, "r²SCAN-D4": -33.0, "ωB97M(2)": -33.4, "CCSD(T)": -33.6}, "200 °C": {"ωB97M-V": -24.1, "PBE0-D3(BJ)": -24.3, "r²SCAN-D4": -24.6, "ωB97M(2)": -24.9, "CCSD(T)": -25.1}, "300 °C": {"ωB97M-V": -18.8, "PBE0-D3(BJ)": -18.9, "r²SCAN-D4": -19.2, "ωB97M(2)": -19.4, "CCSD(T)": -19.5}, "400 °C": {"ωB97M-V": -15.0, "PBE0-D3(BJ)": -15.1, "r²SCAN-D4": -15.3, "ωB97M(2)": -15.6, "CCSD(T)": -15.7}}, "spread_across_methods_in_powers_of_ten": {"100 °C": 1.2, "200 °C": 0.9, "300 °C": 0.8, "400 °C": 0.7}, "°C_at_which_the_ceiling_on_the_forward_rate_reaches_0.01_per_s": {"ωB97M-V": "over 800", "PBE0-D3(BJ)": "over 800", "r²SCAN-D4": "over 800", "ωB97M(2)": "over 800", "CCSD(T)": "over 800"}, "°C_at_which_HI → H + I_alone_would_split_1%_of_10_Pa_of_its_reactant_at_equilibrium": {"ωB97M-V": "over 800", "PBE0-D3(BJ)": "over 800", "r²SCAN-D4": "over 800", "ωB97M(2)": "over 800", "CCSD(T)": "over 800"}}, "species": [{"species": "HI", "spin_in_ωB97M-V": "singlet", "in_PBE0-D3(BJ)": {"bond_lengths_Å": {"I–H": [1.61]}, "dipole_moment_D": 0.47, "highest_filled_level_eV": -7.96, "orbital_gap_eV": 6.98, "zero_point_energy_kJ_per_mol": 14.0, "entropy_at_298_K_J_per_mol_K": 206, "atoms_Å": "I 0.000 0.000 0.000; H -0.217 1.448 -0.671"}}, {"species": "H", "spin_in_ωB97M-V": "doublet"}, {"species": "I", "spin_in_ωB97M-V": "doublet"}], "relaxed_again_in_plane_waves": {"method": "From the same search, relaxed in rev-vdW-DF2 with the spin held, and with vibrations by finite differences. Its entropy is harmonic, at 1 bar, with softer modes raised to 50 cm⁻¹.", "species": [{"species": "HI", "in_rev-vdW-DF2": {"spin": "singlet", "entropy_at_298_K_J_per_mol_K": 207, "wavenumbers_cm⁻¹_(imaginary_as_negative)": "2233"}}]}, "run_times": ["search over shapes, conformers and spins, with the learned potential OrbMol-v2 (2 atoms): 10 s on 4 vCPUs (AMD EPYC).", "rev-vdW-DF2 relaxations and vibrations in plane waves, in the DFT code (2 atoms): 92 s on 8 vCPUs (AMD EPYC).", "single points in four functionals in plane waves, in the DFT code, 4 runs (1 to 2 atoms): 46 to 297 s each on 8 vCPUs (AMD EPYC).", "PBE0-D3(BJ) relaxations and vibrations, in the DFT code, 3 runs (1 to 2 atoms): 3 to 12 s each on 4 vCPUs (AMD EPYC).", "single points in four functionals, with PBE0's charges and bond orders, in the DFT code, 3 runs (1 to 2 atoms): 4 to 11 s each on 4 vCPUs (AMD EPYC).", "survey of the ways to fall apart, with the learned potential OrbMol-v2 (2 atoms): 26 s on 4 vCPUs (AMD EPYC).", "PBE0 single points without and with spin–orbit coupling, in the DFT code, 3 runs (1 to 2 atoms): 4 to 5 s each on 4 vCPUs (AMD EPYC).", "CCSD(T) in a triple-zeta basis, and MP2 in a quadruple-zeta one, in the DFT code, 3 runs (1 to 2 atoms): 2 to 5 s each on 4 vCPUs (AMD EPYC)."]}